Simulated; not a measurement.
{"formula": "TlAcI4", "space_group": "C2/m", "property": "electric field gradients and quadrupole couplings", "method": {"name": "r²SCAN+rVV10", "program": "dft", "known_error": "In our tests on 74 crystals, 83 quadrupole couplings of various elements lay typically 10% from the measured ones, and within 25% four times in five, though small ones can be far off."}, "notes": ["The gradients are for atoms at rest. Vzz is the tensor's principal value of largest size. A coupling is the size of eQVzz/h, for the isotope's tabulated quadrupole moment Q (Stone, IAEA, INDC(NDS)-0833, 2021). A site's number counts its element's sites in the structure's order.", "Spin–orbit coupling is left out, which can move the gradients at and beside Tl and I. In our tests it moved some heavy elements' by next to nothing, and Bi's in Bi₂Se₃ by over half.", "We haven't compared a gradient at Tl and Ac with measurement, so the known error doesn't cover it.", "The remaining notes are on the crystal's structure and ground state.", "Without spin–orbit coupling, the gap in r²SCAN+rVV10 of a halide of Tl or Pb is typically about 10% too narrow.", "With spin–orbit coupling a gap in r²SCAN+rVV10 is usually too narrow, so it needn't be nearer the real one than the gap without."], "values": {"sites": {"Tl": {"Vzz_1e21_V_per_m2": 7.3, "asymmetry": 0.12}, "Ac": {"Vzz_1e21_V_per_m2": -16.3, "asymmetry": 0.76}, "I1": {"Vzz_1e21_V_per_m2": -7.12, "asymmetry": 0.68, "Vzz_axis": "at 82° to its shortest bond (to Ac)", "isotope": "127I", "quadrupole_coupling_size_MHz": 118, "highest_NQR_line_MHz": 33.0}, "I2": {"Vzz_1e21_V_per_m2": 3.32, "asymmetry": 0.03, "Vzz_axis": "along c", "isotope": "127I", "quadrupole_coupling_size_MHz": 55.2, "highest_NQR_line_MHz": 16.6}}}, "structure": {"cell": {"a": 13.89, "b": 4.886, "c": 8.687, "beta": 102.42}, "sites": [["Tl", "2a", 0, 0, 0], ["Ac", "2d", 0, 0.5, 0.5], ["I", "4i", 0.132, 0, 0.3923], ["I", "4i", 0.3669, 0, 0.1477]], "relaxed_in": "r²SCAN+rVV10", "starting_structure": "a calculated one from the Alexandria database"}, "ground_state": {"method": "r²SCAN+rVV10", "program": "dft", "energy_above_hull_meV_per_atom": 94, "magnetic_order": "none"}, "notes_on_the_results": {"notes": ["By Löwdin's projections, I1's p orbital along the axis of Vzz holds 1.76 electrons, and the two across it 1.73 each on average; I2's p orbital along the axis of Vzz holds 1.74 electrons, and the two across it 1.77 each on average. These counts move charge from anions to cations, so they compare only between sites with like neighbours, and to about 0.03 electron. In our tests an imbalance of under 0.2 electron followed the gradient poorly."]}, "run_times": {"this_property": ["r²SCAN+rVV10 single point with electric field gradients (6 atoms, 162 k-points): 48 s on 4 vCPUs (Intel Xeon).", "r²SCAN+rVV10 single point (6 atoms, 162 k-points): 61 s on 4 vCPUs (Intel Xeon).", "Together these used 7.3 vCPU-minutes."]}}